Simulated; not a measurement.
{"formula": "Zn2P2S6", "space_group": "C2/m", "property": "the gap and the moments in a hybrid functional", "method": {"name": "a hybrid functional, starting from the crystal as relaxed in r²SCAN+rVV10", "program": "dft", "settings": {"hybrid": "B3LYP"}, "run_in": "B3LYP", "as_run": ["The DFT code calculated the crystal as relaxed in r²SCAN+rVV10, with no atom moved, in B3LYP, which has 20% exact exchange at every range, with parameters fitted to molecules."], "in_general": "Bands and any moments are made self-consistent in the hybrid from the ground state's magnetic order, with atoms held and without spin–orbit coupling. The less a crystal screens, the more exact exchange it needs. In our tests against 125 nonmagnetic solids' measured gaps, HSE06 was mostly nearer where PBE0 gave under 5 eV, which averaged 0.5 too wide. PBE0 was nearer above. Beyond 6.5 eV both fell short. The DFT code gives the levels and the moments, and our own scripts find the band edges among them."}, "notes": ["The DFT code calculated the crystal as relaxed in r²SCAN+rVV10, with no atom moved, in B3LYP, which has 20% exact exchange at every range, with parameters fitted to molecules."], "structure": {"cell": {"a": 5.946, "b": 10.297, "c": 6.758, "beta": 106.93}, "sites": [["Zn", "4g", 0, 0.1674, 0], ["P", "4i", 0.4434, 0, 0.8303], ["S", "4i", 0.2505, 0, 0.2462], ["S", "8j", 0.2474, 0.3345, 0.2474]], "relaxed_in": "r²SCAN+rVV10", "starting_structure": "a calculated one from the Materials Project"}, "values": {"band_gap_by_B3LYP_in_eV": 3.46}, "notes_on_the_results": {"notes": ["Band gap (B3LYP): 3.46 eV, indirect, from a point near k = (0.33, 1, −0.4) to Γ. The least direct gap is 3.92 eV, at a point near k = (0.27, 1, −0.32). r²SCAN+rVV10's own gap is 2.51 eV, and its least direct gap is 2.82 eV. Here k is in the reciprocal axes of the conventional cell."]}, "run_times": {"this_calculation": ["B3LYP single point with band energies (10 atoms, 48 k-points, bands at 8 k-points): 16 s on 16 vCPUs (AMD EPYC)."]}}